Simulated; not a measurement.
{"formula": "Ba4SbAsI2", "space_group": "P2/m", "property": "effective masses", "method": {"name": "r²SCAN+rVV10 without spin–orbit coupling or phonons, as the bare bands' conductivity masses, averaged over each edge's carriers at 300 K", "program": "The DFT code and BoltzTraP2 26.3.1", "known_error": "In our tests against HSE06 with spin–orbit coupling, r²SCAN's mean masses were 8% off for the electrons of 12 semiconductors and 13% off for the holes of nine, which were mostly too light."}, "notes": ["A carrier's mass is the harmonic mean over directions.", "The distance to the next band is the least at one k-point, among the states within 0.1 eV of the edge.", "Spin–orbit coupling on its heavy atoms can change the masses markedly.", "Values are capped at 50 mₑ. A heavier mass is only rough, and the interpolation's noise can make it far too light.", "The remaining notes are on the crystal's structure and ground state.", "Without spin–orbit coupling, a narrow gap in r²SCAN+rVV10 of a compound of Sb, Te, Hg or Tl can be too wide as well as too narrow."], "structure": {"cell": {"a": 8.549, "b": 4.927, "c": 8.697, "beta": 109.12}, "sites": [["Ba", "2m", 0.2721, 0, 0.7904], ["Ba", "2n", 0.2478, 0.5, 0.2139], ["Sb", "1a", 0, 0, 0], ["As", "1e", 0.5, 0.5, 0], ["I", "1f", 0, 0.5, 0.5], ["I", "1g", 0.5, 0, 0.5]], "relaxed_in": "r²SCAN+rVV10", "starting_structure": "a calculated one from the Alexandria database"}, "values": {"electron_mass_mₑ": 0.43, "electron_masses_by_direction_mₑ": {"at 6° from [10−1]": 0.48, "across that direction": 0.41}, "electron_density_of_states_mass_mₑ": 0.88, "effective_density_of_conduction_states_at_300_K_per_cm3": 2.1e+19, "conduction_bottom_at": "Γ", "distance_to_the_next_conduction_band_eV": 0.0, "hole_mass_mₑ": 1.5, "hole_masses_by_direction_mₑ": {"along b": 0.61, "along [101]": 2.6, "at 2° from [10−1]": "over 50"}, "hole_density_of_states_mass_mₑ": 2.6, "effective_density_of_valence_states_at_300_K_per_cm3": 1e+20, "valence_top_at": "Γ", "distance_to_the_next_valence_band_eV": 0.12}, "ground_state": {"method": "r²SCAN+rVV10", "program": "dft", "energy_above_hull_meV_per_atom": 8, "magnetic_order": "none"}, "notes_on_the_results": {"notes": ["Holes, whose edge lies at Γ: 0.61 mₑ along b, 2.64 along [101] and 58 at 2° from [10−1], with a harmonic mean of 1.47. Their density-of-states mass, with all bands and valleys, is 2.56 mₑ. At the edge's own wavevector, the next band lies 0.19 eV lower. Among the states within 0.1 eV of the edge, that vertical distance falls to about 0.12 eV."]}, "run_times": {"this_property": ["r²SCAN+rVV10 single point with band energies, 6 runs (8 atoms, 32 k-points): from 10 s (bands at 46 k-points) to 23 s (bands at 263 k-points) on 16 vCPUs, summing to 99 s.", "BoltzTraP2, band interpolation and Boltzmann transport (8 atoms, 6 bands, 802 irreducible k-points): 18 s on 4 vCPUs (AMD EPYC).", "Together these used 28 vCPU-minutes."]}}